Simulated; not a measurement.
{"material": "Ge/Al₀.₈₇₅Ga₀.₁₂₅As₀.₆₈₇₅P₀.₃₁₂₅ on Ge(110)", "family": "junctions between semiconductors of different families", "design": {"substrate": "Ge", "face": "110", "first": "Ge", "second": "Al0.875Ga0.125As0.6875P0.3125"}, "junction": "Ge/Al₀.₈₇₅Ga₀.₁₂₅As₀.₆₈₇₅P₀.₃₁₂₅ on Ge(110)", "substrate": "Ge", "face": "110", "method": "VASP. Each layer is strained to the substrate's lattice and relaxed in r²SCAN+rVV10. Its band edges are HSE06's, plus the shift that spin–orbit coupling gives the valence edge in r²SCAN. A superlattice of the two, relaxed in r²SCAN, lines them up. An alloy's conduction edge is the centre of its lowest unfolded valley. Its valence edge comes from the centre of its cell's three top levels, split again by the standard three-band formula, with its parents' calculated splitting under this strain and the cell's own strength of spin–orbit coupling.", "check_against_measurements": {"summary": "Against 14 measured junctions between families, the barrier for holes missed by 0.38 eV on average and by up to 0.75. Ten have germanium or its tin alloy as one side, six of them from one laboratory, and all ten steps came out too large in size. Only two join a III–V to a II–VI, and both came out about 0.2 eV too small. The other two, with silicon and copper chloride, came out 0.6 eV too small, and silicon-rich layers were left out of these rules after that was seen. Ten were measured on (001), where the offset depends on the interface's make-up, and all were calculated on (110). Barriers for electrons missed by 0.34 on average, their changes were no better than predicting none, and the gaps weren't scored.", "properties": {"barrier for holes": {"bar": "missed, with values 0.38 eV off on average against a bar of 0.34, though its error in a change is 0.17 where predicting no change has 0.49", "least_change_taken_as_resolved": "0.65 eV"}}, "failed": {"barrier for electrons": "an error in a change of 0.34 eV, against a bar of 0.17 and 0.33 for predicting no change"}}, "limits": "The atoms are at rest and the interfaces abrupt. Each layer is taken as coherent and uniform, whether or not it could be grown so. This method's gaps are mostly too small, by up to about 0.3 eV in cubic III–V compounds, 0.5 in cubic II–VI ones and 0.9 in ZnO, so it can close a narrow gap that is really open. Real interfaces between families mix and dope each other, which is left out. Against the centre of the top levels in cells of 256 atoms, in r²SCAN without spin–orbit coupling, an alloy's valence edge was mostly within 0.04 eV, but up to 0.12 too low in alloys of very unlike anions, whose highest, partly localised level lay up to 0.18 above it. The small cell also mixes the valleys, so the conduction edge can lie 0.3 eV above the cell's lowest level, and is then uncertain by about 0.1.", "definition": "A barrier is the step in energy that a carrier meets in passing from the first layer into the second, as the mean of the superlattice's two interfaces. For electrons it is the second layer's conduction edge less the first's, and for holes the first layer's valence edge less the second's.", "barriers_eV": {"HSE06": {"electrons": -0.017, "holes": 1.241}, "HSE06 with spin–orbit coupling": {"electrons": -0.017, "holes": 1.283}}, "alignment_as_calculated": "of type II, with electrons in the second layer and holes in the first, whose edges lie 0.70 eV apart, though its smaller barrier is near enough to zero for the method's error to change the type", "first_layer": {"material": "Ge", "cell": "four atoms", "unstrained_a_by_Vegards_law_A": 5.65, "mean_strain_in_plane_percent": 0.0, "strain_along_growth_axis_percent": -0.0, "mean_tensile_stress_in_plane_GPa": -0.1, "mean_bond_lengths_A": {"Ge–Ge": 2.447}, "band_gap_eV": {"HSE06": 0.812, "HSE06 with spin–orbit coupling": 0.716}, "HSE06_valleys_above_conduction_edge_eV": {"L": [-0.0, -0.0, 0.0, 0.0], "Γ": [0.09], "Δ": [0.24, 0.24, 0.24], "X": [0.44, 0.44, 0.44]}, "r2SCAN_splitting_of_top_two_valence_bands_eV": 0.0, "structure_before_relaxing": {"cell_A": [[3.995, 0.0, 0.0], [0.0, 5.65, 0.0], [0.0, 0.0, 3.995]], "symbols": ["Ge", "Ge", "Ge", "Ge"], "positions_A": [[0.0, 0.0, 0.999], [0.0, 1.412, 2.996], [1.998, 2.825, 2.996], [1.998, 4.238, 0.999]]}, "structure_after_relaxing": {"cell_A": [[3.995, 0.0, 0.0], [0.0, 5.65, 0.0], [0.0, 0.0, 3.995]], "symbols": ["Ge", "Ge", "Ge", "Ge"], "positions_A": [[0.0, 0.0, 0.999], [0.0, 1.412, 2.996], [1.998, 2.825, 2.996], [1.998, 4.238, 0.999]]}}, "second_layer": {"material": "Al0.875Ga0.125As0.6875P0.3125", "cell": "one special quasirandom structure of 32 atoms", "unstrained_a_by_Vegards_law_A": 5.6, "mean_strain_in_plane_percent": 0.89, "strain_along_growth_axis_percent": -0.53, "mean_tensile_stress_in_plane_GPa": 1.5, "mean_bond_lengths_A": {"Al–As": 2.454, "Al–P": 2.395, "Ga–As": 2.461, "Ga–P": 2.39}, "band_gap_eV": {"HSE06": 2.036, "HSE06 with spin–orbit coupling": 1.982}, "HSE06_valleys_above_conduction_edge_eV": {"X": [0.0, 0.0, 0.02], "Δ": [0.13, 0.13, 0.15], "L": [0.69, 0.69, 0.81, 0.82], "Γ": [0.81]}, "splitting_of_top_two_valence_bands_from_its_parents_under_this_strain_eV": 0.077, "small_cells_own_highest_level_above_the_valence_edge_eV": 0.009, "structure_before_relaxing": {"cell_A": [[7.99, 0.0, 0.0], [0.0, 11.3, 0.0], [0.0, 0.0, 7.877]], "symbols": ["Al", "As", "Al", "As", "Al", "P", "Al", "As", "Al", "As", "Al", "As", "Al", "As", "Al", "As", "Al", "P", "Ga", "As", "Al", "P", "Al", "P", "Al", "As", "Al", "P", "Ga", "As", "Al", "As"], "positions_A": [[0.0, 0.0, 0.985], [0.0, 1.412, 2.954], [1.998, 2.825, 2.954], [1.998, 4.238, 0.985], [0.0, 0.0, 4.923], [0.0, 1.412, 6.893], [1.998, 2.825, 6.893], [1.998, 4.238, 4.923], [0.0, 5.65, 0.985], [0.0, 7.062, 2.954], [1.998, 8.475, 2.954], [1.998, 9.888, 0.985], [0.0, 5.65, 4.923], [0.0, 7.062, 6.893], [1.998, 8.475, 6.893], [1.998, 9.888, 4.923], [3.995, 0.0, 0.985], [3.995, 1.412, 2.954], [5.993, 2.825, 2.954], [5.993, 4.238, 0.985], [3.995, 0.0, 4.923], [3.995, 1.412, 6.893], [5.993, 2.825, 6.893], [5.993, 4.238, 4.923], [3.995, 5.65, 0.985], [3.995, 7.062, 2.954], [5.993, 8.475, 2.954], [5.993, 9.888, 0.985], [3.995, 5.65, 4.923], [3.995, 7.062, 6.893], [5.993, 8.475, 6.893], [5.993, 9.888, 4.923]]}, "structure_after_relaxing": {"cell_A": [[7.99, 0.0, 0.0], [0.0, 11.3, 0.0], [0.0, 0.0, 7.878]], "symbols": ["Al", "As", "Al", "As", "Al", "P", "Al", "As", "Al", "As", "Al", "As", "Al", "As", "Al", "As", "Al", "P", "Ga", "As", "Al", "P", "Al", "P", "Al", "As", "Al", "P", "Ga", "As", "Al", "As"], "positions_A": [[-0.05, 0.007, 0.942], [-0.011, 1.418, 2.953], [2.045, 2.775, 2.95], [2.003, 4.205, 0.976], [-0.005, 0.033, 4.967], [-0.015, 1.421, 6.894], [2.002, 2.738, 6.896], [2.003, 4.208, 4.931], [-0.001, 5.623, 0.987], [-0.016, 7.068, 2.958], [1.996, 8.481, 2.961], [2.006, 9.931, 0.98], [-0.05, 5.595, 4.922], [-0.017, 7.066, 6.89], [2.002, 8.472, 6.887], [2.006, 9.932, 4.929], [4.044, 0.042, 0.982], [4.012, 1.415, 2.953], [5.951, 2.82, 2.995], [5.987, 4.207, 0.973], [4.0, 0.069, 4.925], [4.009, 1.417, 6.894], [5.988, 2.78, 6.851], [5.987, 4.205, 4.933], [3.996, 5.627, 0.981], [4.01, 7.07, 2.953], [5.993, 8.527, 2.912], [5.984, 9.93, 0.977], [4.047, 5.605, 4.93], [4.01, 7.068, 6.896], [5.986, 8.517, 6.934], [5.984, 9.926, 4.93]]}}, "superlattice_before_relaxing": {"cell_A": [[7.99, 0.0, 0.0], [0.0, 11.3, 0.0], [0.0, 0.0, 31.736]], "symbols": ["Ge", "Ge", "Ge", "Ge", "Ge", "Ge", "Ge", "Ge", "Ge", "Ge", "Ge", "Ge", "Ge", "Ge", "Ge", "Ge", "Ge", "Ge", "Ge", "Ge", "Ge", "Ge", "Ge", "Ge", "Ge", "Ge", "Ge", "Ge", "Ge", "Ge", "Ge", "Ge", "Ge", "Ge", "Ge", "Ge", "Ge", "Ge", "Ge", "Ge", "Ge", "Ge", "Ge", "Ge", "Ge", "Ge", "Ge", "Ge", "Ge", "Ge", "Ge", "Ge", "Ge", "Ge", "Ge", "Ge", "Ge", "Ge", "Ge", "Ge", "Ge", "Ge", "Ge", "Ge", "Al", "As", "Al", "As", "Al", "P", "Al", "As", "Al", "As", "Al", "As", "Al", "As", "Al", "As", "Al", "P", "Ga", "As", "Al", "P", "Al", "P", "Al", "As", "Al", "P", "Ga", "As", "Al", "As", "Al", "As", "Al", "As", "Al", "P", "Al", "As", "Al", "As", "Al", "As", "Al", "As", "Al", "As", "Al", "P", "Ga", "As", "Al", "P", "Al", "P", "Al", "As", "Al", "P", "Ga", "As", "Al", "As"], "positions_A": [[7.99, 0.0, 0.999], [7.99, 1.412, 2.996], [1.998, 2.825, 2.996], [1.998, 4.238, 0.999], [7.99, 0.0, 4.994], [7.99, 1.412, 6.992], [1.998, 2.825, 6.992], [1.998, 4.238, 4.994], [7.99, 0.0, 8.989], [7.99, 1.412, 10.987], [1.998, 2.825, 10.987], [1.998, 4.238, 8.989], [7.99, 0.0, 12.984], [7.99, 1.412, 14.982], [1.998, 2.825, 14.982], [1.998, 4.238, 12.984], [7.99, 5.65, 0.999], [7.99, 7.062, 2.996], [1.998, 8.475, 2.996], [1.998, 9.888, 0.999], [7.99, 5.65, 4.994], [7.99, 7.062, 6.992], [1.998, 8.475, 6.992], [1.998, 9.888, 4.994], [7.99, 5.65, 8.989], [7.99, 7.062, 10.987], [1.998, 8.475, 10.987], [1.998, 9.888, 8.989], [7.99, 5.65, 12.984], [7.99, 7.062, 14.982], [1.998, 8.475, 14.982], [1.998, 9.888, 12.984], [3.995, 0.0, 0.999], [3.995, 1.412, 2.996], [5.993, 2.825, 2.996], [5.993, 4.238, 0.999], [3.995, 0.0, 4.994], [3.995, 1.412, 6.992], [5.993, 2.825, 6.992], [5.993, 4.238, 4.994], [3.995, 0.0, 8.989], [3.995, 1.412, 10.987], [5.993, 2.825, 10.987], [5.993, 4.238, 8.989], [3.995, 0.0, 12.984], [3.995, 1.412, 14.982], [5.993, 2.825, 14.982], [5.993, 4.238, 12.984], [3.995, 5.65, 0.999], [3.995, 7.062, 2.996], [5.993, 8.475, 2.996], [5.993, 9.888, 0.999], [3.995, 5.65, 4.994], [3.995, 7.062, 6.992], [5.993, 8.475, 6.992], [5.993, 9.888, 4.994], [3.995, 5.65, 8.989], [3.995, 7.062, 10.987], [5.993, 8.475, 10.987], [5.993, 9.888, 8.989], [3.995, 5.65, 12.984], [3.995, 7.062, 14.982], [5.993, 8.475, 14.982], [5.993, 9.888, 12.984], [7.94, 0.007, 16.923], [7.979, 1.418, 18.934], [2.045, 2.775, 18.931], [2.003, 4.205, 16.956], [7.985, 0.033, 20.947], [7.975, 1.421, 22.875], [2.002, 2.738, 22.877], [2.003, 4.208, 20.912], [7.989, 5.623, 16.968], [7.974, 7.068, 18.938], [1.996, 8.481, 18.941], [2.006, 9.931, 16.96], [7.94, 5.595, 20.903], [7.973, 7.066, 22.871], [2.002, 8.472, 22.868], [2.006, 9.932, 20.91], [4.044, 0.042, 16.963], [4.012, 1.415, 18.933], [5.951, 2.82, 18.976], [5.987, 4.207, 16.954], [4.0, 0.069, 20.906], [4.009, 1.417, 22.875], [5.988, 2.78, 22.832], [5.987, 4.205, 20.914], [3.996, 5.627, 16.962], [4.01, 7.07, 18.934], [5.993, 8.527, 18.893], [5.984, 9.93, 16.958], [4.047, 5.605, 20.91], [4.01, 7.068, 22.877], [5.986, 8.517, 22.914], [5.984, 9.926, 20.91], [7.94, 0.007, 24.801], [7.979, 1.418, 26.812], [2.045, 2.775, 26.808], [2.003, 4.205, 24.834], [7.985, 0.033, 28.825], [7.975, 1.421, 30.752], [2.002, 2.738, 30.755], [2.003, 4.208, 28.789], [7.989, 5.623, 24.845], [7.974, 7.068, 26.816], [1.996, 8.481, 26.819], [2.006, 9.931, 24.838], [7.94, 5.595, 28.78], [7.973, 7.066, 30.748], [2.002, 8.472, 30.746], [2.006, 9.932, 28.788], [4.044, 0.042, 24.841], [4.012, 1.415, 26.811], [5.951, 2.82, 26.853], [5.987, 4.207, 24.832], [4.0, 0.069, 28.784], [4.009, 1.417, 30.753], [5.988, 2.78, 30.71], [5.987, 4.205, 28.791], [3.996, 5.627, 24.839], [4.01, 7.07, 26.811], [5.993, 8.527, 26.771], [5.984, 9.93, 24.836], [4.047, 5.605, 28.788], [4.01, 7.068, 30.754], [5.986, 8.517, 30.792], [5.984, 9.926, 28.788]]}, "superlattice_after_relaxing": {"cell_A": [[7.99, 0.0, 0.0], [0.0, 11.3, 0.0], [0.0, 0.0, 31.736]], "symbols": ["Ge", "Ge", "Ge", "Ge", "Ge", "Ge", "Ge", "Ge", "Ge", "Ge", "Ge", "Ge", "Ge", "Ge", "Ge", "Ge", "Ge", "Ge", "Ge", "Ge", "Ge", "Ge", "Ge", "Ge", "Ge", "Ge", "Ge", "Ge", "Ge", "Ge", "Ge", "Ge", "Ge", "Ge", "Ge", "Ge", "Ge", "Ge", "Ge", "Ge", "Ge", "Ge", "Ge", "Ge", "Ge", "Ge", "Ge", "Ge", "Ge", "Ge", "Ge", "Ge", "Ge", "Ge", "Ge", "Ge", "Ge", "Ge", "Ge", "Ge", "Ge", "Ge", "Ge", "Ge", "Al", "As", "Al", "As", "Al", "P", "Al", "As", "Al", "As", "Al", "As", "Al", "As", "Al", "As", "Al", "P", "Ga", "As", "Al", "P", "Al", "P", "Al", "As", "Al", "P", "Ga", "As", "Al", "As", "Al", "As", "Al", "As", "Al", "P", "Al", "As", "Al", "As", "Al", "As", "Al", "As", "Al", "As", "Al", "P", "Ga", "As", "Al", "P", "Al", "P", "Al", "As", "Al", "P", "Ga", "As", "Al", "As"], "positions_A": [[7.989, 0.057, 0.996], [7.992, 1.513, 2.975], [1.997, 2.926, 3.013], [1.997, 4.234, 0.961], [7.99, 0.085, 4.969], [7.99, 1.501, 6.969], [1.998, 2.915, 6.995], [1.998, 4.333, 5.005], [7.99, 0.094, 8.973], [7.991, 1.507, 10.968], [1.997, 2.923, 10.995], [1.998, 4.327, 8.992], [7.99, 0.104, 12.964], [7.981, 1.42, 15.015], [1.998, 2.824, 14.928], [1.996, 4.34, 12.997], [7.99, 5.65, 1.048], [7.992, 7.167, 2.975], [1.998, 8.591, 2.985], [1.997, 9.93, 0.936], [7.991, 5.748, 4.978], [7.99, 7.154, 6.982], [1.998, 8.566, 6.995], [1.998, 9.974, 4.996], [7.99, 5.739, 8.977], [7.991, 7.151, 10.973], [1.998, 8.566, 10.989], [1.998, 9.98, 8.991], [7.988, 5.763, 12.981], [7.986, 7.104, 15.026], [2.0, 8.511, 14.932], [1.996, 9.991, 12.982], [3.998, 0.055, 0.983], [3.994, 1.513, 2.966], [5.993, 2.923, 2.997], [5.994, 4.238, 0.946], [3.996, 0.086, 4.965], [3.996, 1.501, 6.97], [5.993, 2.917, 6.988], [5.993, 4.332, 4.993], [3.996, 0.095, 8.977], [3.995, 1.507, 10.978], [5.993, 2.92, 10.993], [5.993, 4.326, 8.989], [3.996, 0.102, 12.979], [4.003, 1.422, 15.033], [5.992, 2.841, 14.927], [5.994, 4.343, 12.99], [3.996, 5.646, 1.053], [3.994, 7.166, 2.978], [5.993, 8.586, 2.988], [5.994, 9.933, 0.945], [3.995, 5.748, 4.979], [3.996, 7.154, 6.982], [5.993, 8.567, 7.001], [5.993, 9.972, 4.999], [3.996, 5.739, 8.976], [3.994, 7.15, 10.971], [5.992, 8.563, 11.003], [5.993, 9.979, 9.001], [3.998, 5.759, 12.976], [3.999, 7.106, 15.013], [5.99, 8.536, 14.977], [5.994, 9.993, 12.999], [7.935, -0.083, 16.972], [7.978, 1.336, 18.971], [2.045, 2.682, 18.933], [2.005, 4.169, 16.982], [7.985, -0.046, 20.976], [7.976, 1.342, 22.897], [2.001, 2.658, 22.878], [2.002, 4.124, 20.91], [7.992, 5.594, 16.968], [7.973, 6.98, 18.978], [1.996, 8.375, 18.962], [2.006, 9.851, 17.001], [7.939, 5.507, 20.927], [7.974, 6.987, 22.885], [2.001, 8.392, 22.868], [2.005, 9.855, 20.912], [4.049, -0.042, 17.026], [4.011, 1.333, 18.983], [5.949, 2.734, 18.988], [5.985, 4.178, 16.994], [4.0, -0.011, 20.94], [4.009, 1.34, 22.897], [5.988, 2.698, 22.841], [5.987, 4.121, 20.925], [3.993, 5.605, 16.954], [4.011, 6.98, 18.97], [5.992, 8.426, 18.909], [5.983, 9.836, 16.985], [4.046, 5.517, 20.935], [4.009, 6.99, 22.891], [5.987, 8.437, 22.911], [5.984, 9.849, 20.911], [7.941, -0.076, 24.813], [7.979, 1.334, 26.822], [2.045, 2.686, 26.793], [2.003, 4.128, 24.829], [7.987, -0.054, 28.835], [7.983, 1.373, 30.743], [2.0, 2.702, 30.764], [2.003, 4.117, 28.762], [7.99, 5.545, 24.855], [7.974, 6.991, 26.826], [1.996, 8.4, 26.811], [2.006, 9.85, 24.834], [7.942, 5.486, 28.768], [7.982, 6.982, 30.716], [1.998, 8.409, 30.74], [2.007, 9.851, 28.771], [4.044, -0.042, 24.848], [4.011, 1.332, 26.81], [5.951, 2.733, 26.837], [5.987, 4.132, 24.828], [3.999, -0.015, 28.779], [4.002, 1.373, 30.724], [5.99, 2.738, 30.717], [5.986, 4.111, 28.765], [3.995, 5.548, 24.851], [4.01, 6.991, 26.823], [5.993, 8.447, 26.751], [5.984, 9.85, 24.824], [4.044, 5.501, 28.786], [4.003, 6.988, 30.736], [5.992, 8.424, 30.742], [5.983, 9.847, 28.754]]}, "run_times": ["r²SCAN+rVV10 relaxation of a strained layer in VASP, 2 runs (4 to 32 atoms): 65 to 564 s each on 16 vCPUs (AMD EPYC, Intel Xeon).", "r²SCAN and HSE06 levels of a strained layer in VASP, 2 runs (4 to 32 atoms): 246 to 623 s each on 16 vCPUs (AMD EPYC, Intel Xeon).", "r²SCAN levels of a strained layer, without and with spin–orbit coupling, in VASP, 2 runs (4 to 32 atoms): 62 to 217 s each on 16 vCPUs (AMD EPYC, Intel Xeon).", "r²SCAN relaxation of the superlattice in VASP (128 atoms): 965 s on 60 vCPUs (AMD EPYC)."]}